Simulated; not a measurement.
{"formula": "TlCuHfSeS2", "space_group": "Cmcm", "property": "refractive index and optical absorption", "method": {"name": "r²SCAN by independent particles, moved to HSE06's gap, without excitons, local fields, phonons or spin–orbit coupling", "program": "dft", "known_error": "In our tests on 54 crystals with direct gaps over 1.2 eV, it missed the refractive index measured below the gap by 3% on average, while Abbe numbers were about a quarter too high, and absorption near the edge was often only half the measured."}, "notes": ["If p, d or f levels of Tl form a band edge, spin–orbit coupling mixes them, which can brighten a weak or forbidden transition, though not one that parity forbids, and can shrink the spread between polarisations.", "The onsets share the error of HSE06's gap. In our tests on nine compounds of Cu with an early transition metal, HSE06 was usually too wide, by 0.3 eV on average, and in two such oxides of Ag it was within 0.25.", "The remaining notes are on the crystal's structure and ground state.", "r²SCAN puts Cu's and Ag's filled d levels too high, so such a compound's gap is typically 0.6 to 1.1 eV too narrow, and can close."], "caution": "Some of these results are doubtful; see the notes after them.", "values": {"refractive_index_at_long_wavelengths": 2.91, "electronic_permittivity": 8.46, "refractive_index_at_589_nm": 3.31, "refractive_index_at_589_nm_by_polarisation": {"along a": 3.15, "along b": 3.18, "along c": 3.57}, "birefringence_at_long_wavelengths": 0.243, "birefringence_at_589_nm": 0.417, "abbe_number": null, "onset_of_direct_absorption_at_1_per_μm_eV": 1.57, "onset_above_band_gap_eV": 0.23, "onset_of_direct_absorption_at_10_per_μm_eV": 2.79, "direct_absorption_at_589_nm_per_μm": 2.7, "efficiency_of_an_ideal_solar_cell_0.5_μm_thick_by_direct_absorption_percent": 23.3}, "structure": {"cell": {"a": 3.737, "b": 14.544, "c": 10.009}, "sites": [["Tl", "4c", 0, 0.2442, 0.25], ["Cu", "4c", 0, 0.5384, 0.25], ["Hf", "4a", 0, 0, 0], ["Se", "4c", 0, 0.9297, 0.25], ["S", "8f", 0, 0.3841, 0.5531]], "relaxed_in": "r²SCAN", "starting_structure": "a calculated one from the Open Quantum Materials Database"}, "ground_state": {"method": "r²SCAN", "program": "dft", "energy_above_hull_meV_per_atom": 15, "magnetic_order": "none"}, "notes_on_the_results": {"notes": ["Every transition is moved up by 0.60 eV, which makes the least direct gap 1.44 eV, as in HSE06. The band gap in HSE06 is 1.34 eV, and without phonons nothing is absorbed between the two.", "The transition across r²SCAN's least direct gap, at Γ, is forbidden or nearly so: its Kane energy 2|p|²/m is under 0.01 eV. The first transition at that point whose mean Kane energy is 1 eV or more lies 1.35 eV higher.", "Some polarisation reaches 1 per μm at 1.53 eV, and at 2.07 eV all of them do, a spread of 0.54 eV. By axis, it is first reached at 1.53 eV along a, 2.07 eV along b and 2.00 eV along c.", "Up to 8 eV, the mean ε₂, smoothed by 0.1 eV, has peaks of 13 at 3.5 eV, 9.1 at 5.7 eV and 8.2 at 7.0 eV.", "Light of 589 nm lies above the direct gap, so the index there is the real part of a complex one, which we haven't tested and which can change fast with the wavelength. The mean index rises by 0.4115 from 656 to 486 nm, for an Abbe number of 5.6, which doesn't count, since the crystal absorbs at or near those wavelengths.", "Sunlight (AM1.5G) offers 35.0 mA/cm² above the band gap of 1.34 eV, of which a film 500 nm thick on a mirror, with no reflection at its front, absorbs 24.4 by direct transitions. With only the radiative loss of a perfect absorber with that gap, a film's efficiency would be 23.3%.", "Spin–orbit coupling, which is left out, narrows the band gap by 0.12 eV, but hardly changes the least direct one."]}, "run_times": {"this_property": ["HSE06 single point with band energies (12 atoms, 81 k-points, bands at 6 k-points): 67 s on 16 vCPUs (Intel Xeon).", "r²SCAN single point with independent-particle optics (12 atoms, 120 k-points, 60-point k-mesh for the optics, 147 bands, k·p interpolation between the k-points): 2.7 min on 4 vCPUs (Intel Xeon).", "r²SCAN single point with independent-particle optics (12 atoms, 120 k-points, 1 k-point for the optics, 28 empty bands): 53 s on 4 vCPUs (Intel Xeon).", "Together these used 32 vCPU-minutes."]}}